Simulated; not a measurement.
{"formula": "PrRuO3", "space_group": "Pnma", "property": "band gap", "method": {"name": "HSE06, without phonons or spin–orbit coupling", "program": "our DFT code", "known_error": "In our one test on a magnet of a 4d or 5d metal HSE06's gap was about 2 eV wider than the measured one, and in 44 magnetic insulators of 3d metals it missed by 0.7 eV on average."}, "notes": ["HSE06's band edges were sought on its k-mesh, at points where the ground state's bands lie at or near their edges, and where its own levels pointed to a narrower gap. So a place that symmetry doesn't fix is usually taken from those bands, and is only rough.", "Real 4f levels can lie within the gap, and absorb light below it.", "An atomic sphere holds only a third to three quarters of a 4d or 5d ion's spin.", "Coordinates of k are in the reciprocal axes of the conventional cell.", "The remaining notes are on the crystal's structure and ground state.", "Pr is calculated as trivalent, with its 4f electrons held in the core, so their moment and levels are left out. Its PAW file is pslibrary's, regenerated with an added f projector that was set by agreement with VASP.", "Pr's filled 4f level can really lie above the anions' bands, and narrow the gap greatly. Pr₂O₃'s measured optical gap is 3.9 eV (quoted by Boust et al., arXiv:2110.00400), while in our test HSE06 gave 5.3 with Pr's 4f shell frozen.", "r²SCAN can choose the wrong magnetic order, or give one to a crystal that really has none."], "caution": "Some of these results are doubtful; see the notes after them.", "values": {"band_gap_eV": 1.64, "gap_type": "indirect", "valence_top_at": "near k = (0, 0, 0.25)", "conduction_bottom_at": "zone-boundary point k = (0, 0.5, 0)", "least_direct_gap_eV": 1.7, "least_direct_gap_at": "near k = (0.22, 0.43, 0)", "sizes_of_the_largest_moments_within_atomic_spheres_μB": {"Ru": 0.62}}, "structure": {"cell": {"a": 6.017, "b": 7.743, "c": 5.332}, "sites": [["Pr", "4c", 0.0731, 0.25, 0.4723], ["Ru", "4a", 0, 0, 0], ["O", "4c", 0.4589, 0.25, 0.6011], ["O", "8d", 0.1953, 0.5472, 0.688]], "relaxed_in": "r²SCAN", "starting_structure": "a calculated one from the Materials Project"}, "ground_state": {"method": "r²SCAN", "program": "our DFT code", "energy_above_hull_meV_per_atom": 49, "band_gap_eV": 0.24, "magnetic_order_without_4f_moments": "antiferromagnetic"}, "notes_on_the_results": {"notes": ["HSE06 can hold up moments and open a false gap in a compound of a 4d or 5d metal that is really a metal, as many ruthenates and molybdates are.", "The remaining notes are on the crystal's structure and ground state.", "Against the structure on which the magnetic orders were first compared, the lowest one's relaxation shifts atoms by up to 0.06 Å.", "The ground state leaves out spin–orbit coupling, which is strong on Ru, and can change or remove the moments, and with them the order and any gap."]}, "run_times": {"this_property": ["Our DFT code, HSE06 single point with band energies, 6 runs (20 atoms, 36 k-points, spin-polarised): from 7.0 min (bands at 5 k-points) to 14 min (bands at 15 k-points) on 16 vCPUs (AMD EPYC), summing to 69 min."]}}